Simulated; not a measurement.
{"formula": "MoMnGe", "space_group": "I4/mmm", "property": "optical response and colour of a metal", "method": {"name": "r²SCAN", "program": "dft", "known_error": "In our tests on 21 metals, its reflectance near 633 nm missed the measured one by 4 percentage points in the median, but by 19 to 28 in copper, TiN and AuAl₂, and in an earlier test by 38 in VN."}, "notes": ["The spectrum is that of independent particles, without local fields or spin–orbit coupling. The free electrons' damping isn't calculated, but taken as 0.1 eV. The transitions between bands are smeared by 0.1 eV, and their lifetimes, which would smooth peaks and dips, are left out.", "A reflectance is a flat surface's at normal incidence, and the colour is that of its mirror reflection in daylight. They and ε are means over polarisations. The film is free-standing and has that mean ε, and the sunlight is AM1.5G. The sphere is far smaller than the wavelength, and a value for a range is a mean over photon energy.", "These are the figures of the magnetic order that is given, and can change much with that order. The plasma energy and colour can be far off if the moments are false.", "The lowest plasmon is taken as the first energy at which ε₁ rises through zero with an ε₂ under 2, or under 5 if that zero is sharp. The strongest peak of energy loss can lie far higher. Over 8 eV ε₁ often grazes zero, so the plasmon can be many eV wide, and another zero could have counted. Its energy hasn't been tested against measurement.", "The remaining notes are on the crystal's structure and ground state.", "r²SCAN can give a metal moments that are too large, or that the real one lacks, and can choose the wrong order.", "r²SCAN's large moments on Mn made several metals' volumes over 5% too large in our tests."], "values": {"unscreened_plasma_energy_of_free_electrons_eV": 2.68, "least_unscreened_plasma_energy_over_polarisations_eV": 1.47, "polarisation_of_plasmon_and_onset": "across c", "lowest_plasmon_eV": 19.97, "interband_onset_eV": null, "reflectance_percent": {"450 nm": 46, "550 nm": 49, "633 nm": 47, "650 nm": 48}, "permittivity_at_633_nm": {"ε1": 4.8, "ε2": 17}, "interband_ε2": {"0.5 eV": 84, "0.75 eV": 49, "1 eV": 39, "1.25 eV": 30, "1.5 eV": 22, "2 eV": 17, "3 eV": 15, "5 eV": 13}, "colour_CIELAB": {"L*": 75, "a*": -3, "b*": 2, "C*": 4}, "sunlight_absorbed_by_an_opaque_piece_percent": 45, "daylight_through_a_10_nm_film_percent": 24, "width_of_hyperbolic_range_eV": 0.0, "absorption_of_a_small_sphere_in_water_um2_per_um3": {"400 to 700 nm": 13, "700 to 1350 nm": 5.5}, "mean_interband_ε2_from_800_to_2500_nm": 41}, "structure": {"cell": {"a": 3.664, "c": 13.093}, "sites": [["Mo", "4e", 0, 0, 0.1622], ["Mn", "4c", 0, 0.5, 0], ["Ge", "4e", 0, 0, 0.3608]], "relaxed_in": "r²SCAN", "starting_structure": "a calculated one from the Alexandria database"}, "ground_state": {"method": "r²SCAN", "program": "dft", "energy_above_hull_meV_per_atom": 112, "magnetic_order": "antiferromagnetic"}, "notes_on_the_results": {"notes": ["The free electrons' plasma energy is 2.68 eV (3.1 across c and 1.5 along c). The plasmon is given for light polarised across c, where the crystal conducts best. That polarisation's ε₁ first rises through zero at 0.61 eV, but with an ε₂ of 60 that is too damped to count as a plasmon. The lowest zero that is sharp, or has little loss, is the plasmon at 19.97 eV.", "For light polarised across c, the ε₂ of the transitions between bands is already over 1 at 0.3 eV, the lowest energy that is looked at, so no onset is given. A clear window, in which it stays under 1 just above the plasmon, is looked for only where the plasmon lies under 5 eV.", "The absorption of a small sphere of it in water has no strong, clear peak between 0.5 and 5 eV, but rises to 39 μm² per μm³ by 5 eV. The sphere's plasmon needs ε₁ near −3.5 and a small ε₂.", "From 0.80 eV to 1.22 eV, ε₁ is negative for one polarisation and positive for another, and that is the widest of several such stretches. But to count as hyperbolic it has to be larger in size than ε₂ in both, and no such range is 0.05 eV wide. Within that stretch it comes nearest at 0.88 eV, where ε is −6.4 + 48i across c and 5.7 + 42i along c."]}, "run_times": {"this_property": ["r²SCAN single point with independent-particle optics (12 atoms, 484 k-points, 242-point k-mesh for the optics, 184 bands, k·p interpolation between the k-points, spin-polarised): 55 s on 16 vCPUs (AMD EPYC)."]}}